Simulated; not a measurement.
{"formula": "GaBO3", "space_group": "R-3c", "property": "relaxed structure and ground state", "method": {"name": "vdW-DF3-opt2", "program": "VASP 6.6.1", "in_general": "The crystal is relaxed with density functional theory in VASP, a plane-wave PAW code, using vdW-DF3-opt2, a nonlocal van der Waals functional, with spin. DFT starts from a learned potential's guess (PET-MAD or PET-OMat) where that lies near the starting structure, and from the starting structure too where the guess goes far. A few collinear magnetic orders are tried wherever a moment survives, and the relaxation keeps the starting symmetry unless such an order lowers it. All this is at 0 K, for perfectly ordered crystals, without zero-point energy, spin–orbit coupling or a Hubbard U. VASP gives the energies, forces and stresses, and our own optimiser moves the atoms and the cell, with the stress corrected for the finite cutoff."}, "structure": {"cell": {"a": 4.607, "c": 14.239}, "sites": [["Ga", "6b", 0, 0, 0], ["B", "6a", 0, 0, 0.25], ["O", "18e", 0.3001, 0, 0.25]], "relaxed_in": "vdW-DF3-opt2", "starting_structure": "a measured one from the Crystallography Open Database", "before_relaxation": {"space_group": "R-3c", "cell": {"a": 4.566, "c": 14.176}, "sites": [["Ga", "6b", 0, 0, 0], ["B", "6a", 0, 0, 0.25], ["O", "18e", 0.302, 0, 0.25]]}}, "values": {"volume_Å3_per_atom": 8.72, "density_g_per_cm3": 4.89, "formation_energy_eV_per_atom": -2.286, "band_gap_eV": 4.05, "least_direct_gap_eV": 4.05, "magnetic_order": "none"}, "measured": ["Measured at 100 K: a = 4.566 Å and c = 14.176 Å (Wang et al., Crystals, 2015; COD 1520321). The relaxed volume is 2.3% larger. In the measured cell, the relaxed fractional coordinates put every atom within 0.01 Å of its measured place."], "notes_on_the_results": {"notes": ["Relaxed GaBO₃: space group R-3c, 10 atoms in the primitive cell, 8.72 Å³ per atom, 4.89 g/cm³", "Neighbours: Ga has 6 O at 2.01 Å [GaO₆ octahedron]. B has 3 O at 1.38 Å. O has 1 B at 1.38 Å and 2 Ga at 2.01 Å. The shortest Ga–Ga distance is 3.56 Å.", "Formation energy: −2.286 eV per atom, from α-Ga (space group Cmce), α-rhombohedral B (space group R-3m) and O₂ molecules.", "Magnetism: no moments survive from a start with parallel spins.", "Band gap (vdW-DF3-opt2): 4.05 eV, direct, at Γ."]}, "run_times": {"this_calculation": ["VASP, vdW-DF3-opt2 single point, 2 runs (10 atoms): 31 s (4×4×4 k-mesh, spin-polarised, light settings) and 41 s (245 k-points) on 16 vCPUs (Intel Xeon).", "The learned potential PET-OMat, finite-difference Hessian to precondition DFT's relaxation (10 atoms): 9 s on 4 vCPUs (Intel Xeon).", "VASP, vdW-DF3-opt2 relaxation (10 atoms, 4×4×4 k-mesh, 3 steps): 68 s on 16 vCPUs (Intel Xeon).", "VASP, vdW-DF3-opt2 single point with band energies (10 atoms, 100 k-points, bands at 104 k-points): 40 s on 16 vCPUs (Intel Xeon).", "Together these used 49 vCPU-minutes."]}}